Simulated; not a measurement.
{"material": "amorphous Si₂₃Ga₈Te₆₉", "family": "selector and phase-change alloys", "design": {"base": "Te", "second": "Si", "second_percent": 23, "third": "Ga", "third_percent": 8, "fourth": null, "fourth_percent": 0}, "nominal_atomic_percent": {"Ga": 8.0, "Si": 23.0, "Te": 69.0}, "method": "One cell of this glass, which learned potentials quenched from the melt and DFT then relaxed. One cell's values scatter about the glass's. The melts were cooled under a load, which was chosen to bring six trial glasses near their measured densities. So fast a quench leaves more disorder than a real glass has, and the composition may really crystallise or unmix. VASP then calculated the cells in r²SCAN+rVV10 at one k-point, without spin. A cell counts as relaxed if no force is over 0.15 eV/Å. A learned potential proposes how the ions follow a strain or a field, and directions in which it slides are pinned. That can leave one cell's modulus a fifth too high. The moduli are Voigt's averages, an upper bound. Neighbours are counted within 0.4 Å of the sum of their covalent radii but not across four-membered rings, and their means are over the atoms. The mean bond length averages each kind of bond's median. The formation energy is from the elements' crystals and molecules, whose runs had their own cutoff and k-meshes, with no correction. The electrons' responses are plain r²SCAN's. The spectrum is of independent electrons on a finer mesh, with the empty bands raised by HSE06's shift. Tauc's line is fitted where α is 100,000 to 400,000 per cm. The index is at 1550 nm, from that spectrum alone. The index leaves out the defects' absorption, below the Tauc gap or under 0.25 eV in r²SCAN. A nearly gapless cell's index can be a fifth from the others'.", "check_against_measurements": {"summary": "Against measurements on chalcogenide films and glasses, this method's mean error, and its root-mean-square error in a change, were: density 3% low and 4% (32 cases, and 1 with no value); Young's modulus 14% low and 20% (32 cases); index 7% high and 11% (18 cases); dielectric constant κ 4% high and 24% (8 cases, and 2 with no value); Tauc gap 22% low and 29% (27 cases). Over amorphous materials of all sorts, they were 1% high and 2% for 50 bond lengths, and 1% high and 13% for 53 coordination numbers. Between like materials the Tauc gap did no better than predicting no change. There were too few cases to judge dielectric constant κ. No formation energy or thermal conductivity was compared.", "properties": {"density": {"bar": "met", "least_change_taken_as_resolved": "10%"}, "Young's modulus": {"bar": "missed, with an error in a change of 20%, against a bar of 13% and 44% for predicting no change", "least_change_taken_as_resolved": "22%"}, "refractive index": {"bar": "missed, with an error in a change of 11%, against a bar of 3.5% and 22% for predicting no change", "least_change_taken_as_resolved": "13%"}, "mean bond length": {"bar": "missed, with an error in a change of 2.7% among films, against a bar of 2% and 22% for predicting no change", "least_change_taken_as_resolved": "4%"}, "mean coordination number": {"bar": "missed, with an error in a change of 13% (15% among films), against a bar of 10% and 69% for predicting no change", "least_change_taken_as_resolved": "17%"}}, "failed": {"Tauc gap, between like materials": "an error in a change of 29%, against a bar of 9% and 24% for predicting no change"}}, "atoms_in_the_cell": {"Ga": 8, "Si": 23, "Te": 69}, "density_g_per_cm3": 4.799, "youngs_modulus_gpa": 20.505, "mean_coordination": 2.72, "mean_bond_length_angstrom": 2.591, "formation_energy_ev_per_atom": -0.041, "bulk_modulus_gpa": 15.117, "shear_modulus_gpa": 8.048, "failures": [], "structure_from_the_learned_potential": {"cubic_cell_side_angstrom": 15.101, "positions_angstrom": {"Ga": [[0.332, 4.845, 13.374], [6.185, 0.351, 14.019], [5.833, 10.084, 2.456], [2.267, 8.63, 8.531], [11.872, 7.417, 5.195], [6.739, 9.551, 11.313], [1.393, 13.366, 5.709], [12.901, 13.389, 1.534]], "Si": [[4.167, 6.062, 2.717], [9.499, 5.157, 6.186], [9.446, 8.999, 2.719], [12.498, 7.397, 12.361], [9.748, 1.555, 6.779], [12.99, 10.586, 3.213], [3.43, 1.418, 0.255], [0.139, 1.008, 7.799], [0.756, 2.375, 10.59], [2.507, 5.309, 1.136], [2.079, 5.64, 5.851], [1.454, 1.893, 5.997], [9.326, 7.704, 12.69], [1.181, 10.729, 11.019], [9.105, 13.808, 8.804], [3.779, 11.068, 6.091], [10.349, 4.005, 4.302], [7.781, 5.986, 12.226], [11.395, 0.785, 0.235], [8.962, 2.991, 13.009], [4.08, 4.457, 6.312], [13.991, 10.639, 11.339], [4.38, 12.973, 1.08]], "Te": [[4.657, 11.121, 10.766], [7.304, 4.482, 14.237], [11.699, 12.648, 3.771], [5.942, 11.417, 4.803], [9.491, 0.53, 1.875], [1.898, 2.879, 1.593], [5.888, 7.553, 1.489], [5.722, 1.322, 1.37], [7.844, 7.105, 5.968], [0.449, 3.961, 4.908], [8.981, 4.259, 10.813], [13.582, 0.824, 1.471], [1.563, 0.152, 9.695], [10.779, 7.995, 10.6], [0.247, 2.223, 13.009], [2.813, 5.682, 13.801], [13.506, 9.422, 9.161], [5.829, 13.633, 10.931], [11.4, 2.774, 13.763], [8.671, 3.056, 2.672], [8.1, 10.217, 9.132], [1.403, 0.266, 4.088], [5.743, 7.132, 11.341], [13.326, 13.044, 11.021], [8.208, 10.987, 1.898], [0.451, 6.57, 1.978], [0.694, 6.786, 7.584], [11.595, 5.95, 7.324], [11.676, 9.167, 1.577], [14.217, 5.933, 11.29], [13.399, 9.516, 13.471], [9.592, 12.062, 10.546], [10.991, 6.515, 14.173], [6.011, 12.876, 14.298], [4.058, 1.48, 12.924], [8.636, 6.657, 2.143], [2.248, 4.339, 9.951], [5.557, 13.975, 3.139], [14.751, 11.508, 1.66], [13.862, 9.055, 5.061], [8.058, 3.39, 7.213], [4.549, 9.043, 7.369], [2.233, 12.456, 12.467], [0.819, 10.969, 8.435], [13.899, 5.039, 0.371], [11.111, 13.468, 14.67], [13.99, 14.241, 6.441], [3.246, 13.061, 7.596], [3.615, 10.608, 1.268], [8.367, 0.587, 12.668], [2.265, 14.289, 0.663], [8.316, 15.015, 5.503], [2.362, 8.532, 11.153], [8.194, 9.777, 13.483], [9.961, 12.894, 6.601], [6.658, 14.255, 8.361], [11.751, 2.194, 5.363], [4.916, 3.633, 10.287], [13.918, 2.811, 8.968], [5.276, 5.597, 8.263], [11.553, 5.859, 3.049], [5.333, 4.305, 4.094], [10.539, 0.767, 9.084], [3.802, 2.04, 6.9], [9.693, 9.062, 5.328], [14.791, 13.418, 13.35], [12.515, 12.202, 7.851], [2.766, 7.501, 4.243], [1.735, 11.055, 4.617]]}}, "structure_relaxed_by_dft": {"cubic_cell_side_angstrom": 15.129, "positions_angstrom": {"Ga": [[0.358, 4.911, 13.36], [6.244, 0.413, 14.138], [5.788, 10.002, 2.278], [2.194, 8.731, 8.567], [11.919, 7.43, 5.265], [6.629, 9.484, 11.365], [1.371, 13.545, 5.716], [12.973, 13.45, 1.671]], "Si": [[4.173, 6.102, 2.624], [9.608, 5.104, 6.279], [9.45, 8.976, 2.753], [12.493, 7.476, 12.38], [9.933, 1.47, 6.75], [13.001, 10.661, 3.302], [3.433, 1.456, 0.258], [0.275, 1.035, 7.755], [0.843, 2.504, 10.581], [2.48, 5.387, 1.087], [2.135, 5.799, 5.802], [1.522, 2.004, 5.988], [9.279, 7.754, 12.812], [1.131, 10.885, 10.997], [8.895, 13.694, 8.549], [3.709, 11.024, 6.074], [10.462, 4.009, 4.378], [7.792, 5.997, 12.376], [11.51, 0.801, 0.268], [9.046, 3.003, 13.101], [4.157, 4.644, 6.269], [13.976, 10.762, 11.311], [4.333, 12.957, 1.049]], "Te": [[4.606, 11.135, 10.968], [7.332, 4.423, 14.332], [11.868, 12.778, 3.989], [5.844, 11.282, 4.708], [9.603, 0.54, 1.888], [1.836, 2.942, 1.521], [5.949, 7.483, 1.33], [5.68, 1.348, 1.449], [7.863, 6.947, 5.994], [0.531, 4.069, 4.887], [9.087, 4.337, 10.953], [13.723, 0.846, 1.483], [1.883, 0.405, 9.652], [10.68, 8.074, 10.703], [0.299, 2.273, 12.99], [2.824, 5.767, 13.793], [13.448, 9.47, 9.149], [6.25, 13.381, 11.231], [11.495, 2.755, 13.764], [8.755, 3.049, 2.777], [7.721, 10.045, 8.967], [1.947, 0.392, 4.126], [5.706, 7.035, 11.488], [13.24, 13.133, 10.949], [8.196, 10.973, 1.935], [0.435, 6.669, 1.934], [0.697, 6.85, 7.556], [11.667, 5.986, 7.409], [11.678, 9.305, 1.621], [14.081, 5.865, 11.297], [13.482, 9.573, 13.444], [9.634, 11.674, 10.073], [11.032, 6.608, 14.257], [6.163, 12.957, 14.47], [4.116, 1.514, 12.95], [8.693, 6.622, 2.122], [2.321, 4.553, 10.126], [5.448, 13.783, 3.226], [14.776, 11.516, 1.706], [13.888, 9.12, 5.136], [8.237, 3.274, 7.322], [4.498, 9.008, 7.379], [2.136, 12.659, 12.442], [0.874, 11.149, 8.374], [13.966, 5.006, 0.365], [11.243, 13.485, 14.78], [14.174, 14.241, 6.74], [3.194, 12.927, 7.709], [3.618, 10.566, 1.013], [8.443, 0.598, 12.792], [2.239, 14.341, 0.641], [8.323, 0.013, 5.441], [2.245, 8.646, 11.197], [8.15, 9.902, 13.441], [9.221, 12.662, 6.29], [6.522, 14.486, 8.675], [11.934, 2.201, 5.386], [4.914, 3.612, 10.173], [14.003, 2.756, 8.971], [5.469, 5.628, 8.225], [11.597, 5.892, 3.098], [5.26, 4.286, 4.008], [10.693, 0.334, 8.885], [3.845, 2.27, 6.993], [9.664, 8.975, 5.348], [14.626, 13.441, 13.328], [11.704, 11.418, 7.994], [2.826, 7.616, 4.13], [1.707, 11.211, 4.551]]}}, "run_times": ["melt and quench on a learned NEP in LAMMPS, and an anneal on PET-MAD-S 1.6, 6 runs (100 atoms): 1,196 to 1,543 s each on 4 vCPUs (AMD EPYC).", "r²SCAN+rVV10 relaxation in VASP, 6 runs (100 atoms): 792 to 2,487 s each on 16 vCPUs (AMD EPYC, Intel Xeon).", "r²SCAN response to a field in VASP, 3 runs (100 atoms): 2,881 to 4,164 s each on 16 vCPUs (AMD EPYC).", "r²SCAN+rVV10 force constants in VASP, 3 runs (100 atoms): 898 to 2,870 s each on 16 vCPUs (AMD EPYC, Intel Xeon).", "r²SCAN+rVV10 elastic constants in VASP, 6 runs (100 atoms): 800 to 1,750 s each on 16 vCPUs (AMD EPYC, Intel Xeon).", "HSE06 levels in VASP, 4 runs (100 atoms): 238 to 302 s each on 16 vCPUs (AMD EPYC).", "r²SCAN optical spectrum in VASP, 4 runs (100 atoms): 557 to 1,440 s each on 16 vCPUs (AMD EPYC).", "r²SCAN response to a field in VASP, with no result: 167 s on 16 vCPUs (AMD EPYC)."]}